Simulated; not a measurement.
{"formula": "BaFe2Se4", "space_group": "I4/m", "property": "electronic permittivity and Born charges", "method": {"name": "HSE06 perturbation theory, with the ions held, on the structure from r²SCAN, in its magnetic order", "program": "dft", "known_error": "In our tests of HSE06 on 15 magnetic insulators, beside four in which it gave no value or didn't finish, the electronic permittivity was typically 6% from the measured one, and no crystal's mean error was much over 10%, except in two compounds of Eu, whose values were 20 and 51% too high."}, "notes": ["The indices and the reflectance, at normal incidence, hold well below the gap and above the vibrations, and the polarisability is by Clausius and Mossotti's relation. A single permittivity is a mean over directions, and the single index and the reflectance follow from the mean electronic permittivity. The principal indices are listed lowest first, and the birefringence is their spread.", "Tensors have x along a and y in the plane of a and b, and a Born tensor is that of the atom at its site's listed position, with a row for each direction of the field.", "The remaining notes are on the crystal's structure and ground state.", "A real form can lie above another if it is made at high pressure or temperature. DFT can also misrank two forms, as r²SCAN puts rutile above anatase, and hcp Co above bcc.", "r²SCAN can choose the wrong magnetic order, or give one to a crystal that really has none."], "caution": "Some of these results are doubtful; see the notes after them.", "structure": {"cell": {"a": 8.091, "c": 5.58}, "sites": [["Ba", "2a", 0, 0, 0], ["Fe", "4d", 0, 0.5, 0.25], ["Se", "8h", 0.1987, 0.3761, 0]], "relaxed_in": "r²SCAN", "starting_structure": "a calculated one from the Materials Project"}, "values": {"electronic_permittivity": 7.42, "refractive_index": 2.72, "principal_refractive_indices": [2.574, 2.574, 3.001], "birefringence": 0.427, "reflectance_below_the_gap": 0.214, "electronic_polarisability_Å3_per_formula_unit": 29.7, "electronic_permittivity_tensor": [[6.63, 0, 0], [0, 6.63, 0], [0, 0, 9.01]], "born_charges_e": [{"site": "Ba", "mean": 3.16, "tensor": [[3.36, -0.01, 0], [0.01, 3.36, 0], [0, 0, 2.78]]}, {"site": "Fe", "mean": 1.75, "tensor": [[1.32, -0.04, 0], [0.04, 1.32, 0], [0, 0, 2.61]]}, {"site": "Se", "mean": -1.66, "tensor": [[-1.79, 0.56, 0], [0.52, -1.21, 0], [0, 0, -2.0]]}]}, "ground_state": {"method": "r²SCAN", "program": "dft", "energy_above_hull_meV_per_atom": 14, "magnetic_order": "antiferromagnetic"}, "notes_on_the_results": {"notes": ["Where the gap without exact exchange is narrow or closed, as it is here, HSE06's electronic permittivity can be far off.", "The structure's stability wasn't tested in HSE06. In r²SCAN a vibration at Γ is imaginary, at 26i cm⁻¹.", "The remaining notes are on the crystal's structure and ground state.", "The crystal lies 14 meV per atom above another structure of this formula, one from our own calculations in space group Cccm.", "Without a U, the gap in r²SCAN of a compound with moments on an open d shell can be several times too narrow."]}, "run_times": {"this_property": ["HSE06 single point (7 atoms, 45 k-points, spin-polarised): 26 s on 16 vCPUs (AMD EPYC).", "HSE06 DFPT permittivity and Born charges with their ground state (7 atoms, 45 k-points, further k-points of its own for the field's response, spin-polarised): 2.2 min on 32 vCPUs (AMD EPYC).", "Together these used 78 vCPU-minutes."]}}